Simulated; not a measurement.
{"formula": "Ga4SnS7", "space_group": "Pc", "property": "formation and cohesive energy", "units": {"formation energy": "eV per atom", "cohesive energy": "eV per atom"}, "notes": ["The measured volume is a single paper's, mostly at room temperature, and other papers' can differ from it by 1 or 2%.", "These energies are for 0 K, without zero-point motion, and without spin–orbit coupling unless their method names it.", "The starting structure is a measured one from the Crystallography Open Database, with 24 atoms in the primitive cell.", "A method without structure_from relaxed the crystal itself. Its time sums all of its runs on this crystal, with any search of magnetic orders. A method with structure_from starts from that ground state, whose runs its time leaves out, and so does one with relaxed_again_from, which then relaxes the crystal by its own method. Runs on elements and free atoms, which many crystals share, are mostly left out too. Machines differ, so like runs' times can differ severalfold. K-points are counted before symmetry."], "calculated": {"the local density approximation": [{"method": "LDA", "program": "our DFT code", "notes": ["Its PAW files were made for PBE, and in tests two programs' LDA formation energies typically differed by 0.01 eV per atom, and by 0.02 in oxides."], "values": {"formation energy": -0.672}, "volume_above_measured_percent": -4.8, "vCPU_hours": 0.23, "longest_run": "Our DFT code, LDA single point (24 atoms, 72 k-points): 28 s on 4 vCPUs (AMD EPYC)"}], "GGAs": [{"method": "BLYP", "program": "our DFT code", "values": {"formation energy": -0.666}, "volume_above_measured_percent": 14.8, "vCPU_hours": 0.49, "longest_run": "Our DFT code, BLYP single point with band energies (24 atoms, 18 k-points, bands at 56 k-points): 45 s on 16 vCPUs (Intel Xeon)"}, {"method": "PBE", "program": "VASP 6.6.1", "values": {"formation energy": -0.65}, "volume_above_measured_percent": 6.5}, {"method": "PBE", "program": "our DFT code", "values": {"formation energy": -0.657}, "volume_above_measured_percent": 6.5, "vCPU_hours": 0.25, "longest_run": "Our DFT code, PBE single point (24 atoms, 24 k-points, spin-polarised): 25 s on 4 vCPUs (AMD EPYC)"}, {"method": "PBEsol", "program": "our DFT code", "values": {"formation energy": -0.662}, "volume_above_measured_percent": -0.7, "vCPU_hours": 0.3, "longest_run": "Our DFT code, PBEsol single point (24 atoms, 24 k-points, spin-polarised): 29 s on 4 vCPUs (AMD EPYC)"}, {"method": "PBEsol", "program": "VASP 6.6.1", "values": {"formation energy": -0.657}, "volume_above_measured_percent": -0.5}, {"method": "revPBE", "program": "our DFT code", "values": {"formation energy": -0.619}, "volume_above_measured_percent": 11.6, "vCPU_hours": 0.43, "longest_run": "Our DFT code, revPBE single point with band energies (24 atoms, 18 k-points, bands at 70 k-points): 41 s on 16 vCPUs (AMD EPYC)"}, {"method": "RPBE", "program": "our DFT code", "values": {"formation energy": -0.621}, "volume_above_measured_percent": 13.4, "vCPU_hours": 0.36, "longest_run": "Our DFT code, RPBE single point (24 atoms, 24 k-points, spin-polarised): 29 s on 4 vCPUs (AMD EPYC)"}], "GGAs with dispersion forces": [{"method": "BEEF-vdW", "program": "VASP 6.6.1", "values": {"formation energy": -0.678}, "volume_above_measured_percent": 7.8}, {"method": "optB86b-vdW", "program": "VASP 6.6.1", "values": {"formation energy": -0.689}, "volume_above_measured_percent": 0.9}, {"method": "optB88-vdW", "program": "VASP 6.6.1", "values": {"formation energy": -0.709}, "volume_above_measured_percent": 2.8}, {"method": "PBE+D3", "program": "our DFT code", "caution": "Some of these results are doubtful; see the notes after them.", "values": {"formation energy": -0.684}, "volume_above_measured_percent": 0.3, "vCPU_hours": 0.44, "longest_run": "Our DFT code, PBE+D3 single point with band energies (24 atoms, 24 k-points, bands at 70 k-points): 35 s on 16 vCPUs (AMD EPYC)", "notes_on_the_results": {"notes": ["D3's coefficients change steeply with this crystal's size, which may have given it a false cell, energy, modulus or magnetic order."]}}, {"method": "rev-vdW-DF2", "program": "VASP 6.6.1", "values": {"formation energy": -0.688}, "volume_above_measured_percent": 1.4}, {"method": "revPBE+D3", "program": "our DFT code", "caution": "Some of these results are doubtful; see the notes after them.", "values": {"formation energy": -0.701}, "volume_above_measured_percent": -1.8, "vCPU_hours": 0.27, "longest_run": "Our DFT code, revPBE+D3 single point (24 atoms, 24 k-points, spin-polarised): 31 s on 4 vCPUs (AMD EPYC)", "notes_on_the_results": {"notes": ["D3's coefficients change steeply with this crystal's size, which may have given it a false cell, energy, modulus or magnetic order."]}}, {"method": "rVV10", "program": "VASP 6.6.1", "values": {"formation energy": -0.681}, "volume_above_measured_percent": 3.8}, {"method": "vdW-DF-cx", "program": "VASP 6.6.1", "values": {"formation energy": -0.677}, "volume_above_measured_percent": -0.7}, {"method": "vdW-DF2", "program": "VASP 6.6.1", "values": {"formation energy": -0.702}, "volume_above_measured_percent": 12.4}, {"method": "vdW-DF3-opt2", "program": "VASP 6.6.1", "values": {"formation energy": -0.687}, "volume_above_measured_percent": 0.5}], "meta-GGAs": [{"method": "LAK", "program": "VASP 6.6.1", "values": {"formation energy": -0.835}, "volume_above_measured_percent": 5.9}, {"method": "MS2", "program": "VASP 6.6.1", "values": {"formation energy": -0.688}, "volume_above_measured_percent": 2.5}, {"method": "OFR2", "program": "VASP 6.6.1", "notes": ["In our tests this functional took one or more elements, which it isn't run on, to energies that seem too low by over 0.1 eV per atom. A compound could do the same."], "values": {"formation energy": -0.702}, "volume_above_measured_percent": 0.3}, {"method": "r²SCAN", "program": "our DFT code", "values": {"formation energy": -0.777, "cohesive energy": 3.72}, "volume_above_measured_percent": 2.5, "vCPU_hours": 0.41, "longest_run": "Our DFT code, r²SCAN single point (24 atoms, 72 k-points): 24 s on 16 vCPUs (AMD EPYC)"}, {"method": "r²SCAN", "program": "VASP 6.6.1", "values": {"formation energy": -0.775, "cohesive energy": 3.7}, "volume_above_measured_percent": 2.5}, {"method": "r²SCAN", "program": "ABINIT 10.8.3", "values": {"formation energy": -0.781}, "volume_above_measured_percent": 2.5}, {"method": "r²SCAN+D3", "program": "our DFT code", "values": {"formation energy": -0.783}, "volume_above_measured_percent": 0.0, "vCPU_hours": 0.49, "longest_run": "Our DFT code, r²SCAN+D3 single point with band energies (24 atoms, 24 k-points, bands at 70 k-points): 28 s on 16 vCPUs (AMD EPYC)"}, {"method": "r²SCAN+D4", "program": "our DFT code", "values": {"formation energy": -0.784}, "volume_above_measured_percent": 0.2, "vCPU_hours": 0.41, "longest_run": "Our DFT code, r²SCAN+D4 single point with band energies (24 atoms, 24 k-points, bands at 70 k-points): 38 s on 16 vCPUs (AMD EPYC)"}, {"method": "r²SCAN+rVV10", "program": "our DFT code", "values": {"formation energy": -0.779, "cohesive energy": 3.87}, "volume_above_measured_percent": -0.1, "vCPU_hours": 0.48, "longest_run": "Our DFT code, r²SCAN+rVV10 single point with band energies (24 atoms, 24 k-points, bands at 70 k-points): 35 s on 16 vCPUs (Intel Xeon)"}, {"method": "SCAN", "program": "VASP 6.6.1", "values": {"formation energy": -0.737}, "volume_above_measured_percent": 1.7}, {"method": "r²SCAN+rVV10, corrected for spin–orbit coupling", "program": "our DFT code", "structure_from": "r²SCAN+rVV10", "spin_orbit_shift_from": {"formation energy": "r²SCAN+rVV10+SOC in our DFT code"}, "values": {"formation energy": -0.777}, "vCPU_hours": 0.093, "longest_run": "Our DFT code, r²SCAN+rVV10+SOC single point with band energies (24 atoms, 12 k-points, bands at 12 k-points): 21 s on 16 vCPUs (AMD EPYC)"}, {"method": "r²SCAN, corrected for spin–orbit coupling", "program": "our DFT code", "structure_from": "r²SCAN", "spin_orbit_shift_from": {"formation energy": "r²SCAN+SOC in our DFT code"}, "values": {"formation energy": -0.775}, "vCPU_hours": 0.1, "longest_run": "Our DFT code, r²SCAN+SOC single point with band energies (24 atoms, 12 k-points, bands at 13 k-points): 23 s on 16 vCPUs (AMD EPYC)"}], "hybrid functionals": [{"method": "B3LYP", "program": "our DFT code", "values": {"formation energy": -0.769}, "volume_above_measured_percent": 10.3, "vCPU_hours": 1.4, "longest_run": "Our DFT code, B3LYP relaxation (24 atoms, 12 k-points, 9 steps): 2.2 min on 16 vCPUs (AMD EPYC)"}, {"method": "HSE06", "program": "our DFT code", "values": {"formation energy": -0.751}, "volume_above_measured_percent": 4.0, "vCPU_hours": 1.0, "longest_run": "Our DFT code, HSE06 relaxation (24 atoms, 12 k-points, 5 steps): 54 s on 16 vCPUs (AMD EPYC)"}, {"method": "HSE06", "program": "VASP 6.6.1", "values": {"formation energy": -0.738}, "volume_above_measured_percent": 4.0}, {"method": "HSE06+D3", "program": "our DFT code", "values": {"formation energy": -0.772}, "volume_above_measured_percent": -2.8, "vCPU_hours": 1.6, "longest_run": "Our DFT code, HSE06+D3 relaxation (24 atoms, 12 k-points, 7 steps): 3.7 min on 16 vCPUs (Intel Xeon)"}, {"method": "HSEsol", "program": "our DFT code", "values": {"formation energy": -0.758}, "volume_above_measured_percent": -0.7, "vCPU_hours": 7.8, "longest_run": "Our DFT code, HSEsol relaxation (24 atoms, 12 k-points, 6 steps): 24 min on 16 vCPUs (Intel Xeon)"}, {"method": "PBE0", "program": "our DFT code", "values": {"formation energy": -0.761}, "volume_above_measured_percent": 3.6, "vCPU_hours": 2.0, "longest_run": "Our DFT code, PBE0 relaxation (24 atoms, 12 k-points, 7 steps): 4.1 min on 16 vCPUs (Intel Xeon)"}, {"method": "r²SCAN0", "program": "our DFT code", "values": {"formation energy": -0.832}, "volume_above_measured_percent": 1.6, "vCPU_hours": 1.5, "longest_run": "Our DFT code, r²SCAN0 relaxation (24 atoms, 12 k-points, 6 steps): 76 s on 16 vCPUs (AMD EPYC)"}, {"method": "r²SCANh", "program": "our DFT code", "values": {"formation energy": -0.8}, "volume_above_measured_percent": 2.1, "vCPU_hours": 1.2, "longest_run": "Our DFT code, r²SCANh relaxation (24 atoms, 12 k-points, 6 steps): 60 s on 16 vCPUs (AMD EPYC)"}, {"method": "HSE06, corrected for spin–orbit coupling", "program": "our DFT code", "structure_from": "HSE06", "spin_orbit_shift_from": {"formation energy": "r²SCAN+SOC in our DFT code"}, "values": {"formation energy": -0.749}, "vCPU_hours": 1.8, "longest_run": "Our DFT code, HSE06+SOC single point with band energies (24 atoms, 9 k-points, bands at 1 k-point): 3.2 min on 32 vCPUs (Intel Xeon)"}]}, "without_a_value": [{"methods": ["AM05 in VASP"], "why": "It ran, and gave no value of this that we count. Its report says: Elemental S couldn't be calculated in AM05, so there is no formation energy."}, {"methods": ["revTPSS in VASP"], "why": "Our set-up doesn't run it."}, {"methods": ["r²SCAN-L in VASP"], "why": "Our set-up doesn't run it."}]}